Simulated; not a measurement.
{"formula": "ScZr2Ru2", "space_group": "Cmcm", "property": "Mössbauer parameters", "of": {"nucleus": "99Ru"}, "method": {"name": "r²SCAN", "program": "dft", "known_error": "In our tests its isomer shifts missed 11 measured ones by 0.06 mm/s on average, of a range of 1.9."}, "notes": ["The parameters are for atoms at rest. Velocities are for the γ ray of 89.4 keV. The coupling is eQVzz, for the excited level's tabulated quadrupole moment Q of +231 mb (Stone, IAEA, INDC(NDS)-0833, 2021). A site's number counts its element's sites in the structure's order.", "The isomer shift is against Ru metal, from the density at the nucleus by a straight line that is fitted to the measured shifts of 11 sites. Four of those are complex ions, which we calculated in salts of our own choice. We haven't compared this nucleus's calculated couplings with measured ones."], "structure": {"cell": {"a": 3.283, "b": 23.525, "c": 4.725}, "sites": [["Sc", "4c", 0, 0.1424, 0.25], ["Zr", "4c", 0, 0.7665, 0.25], ["Zr", "4c", 0, 0.9513, 0.25], ["Ru", "4c", 0, 0.3562, 0.25], ["Ru", "4c", 0, 0.5468, 0.25]], "relaxed_in": "r²SCAN", "starting_structure": "a calculated one from the Alexandria database"}, "values": {"sites": {"Ru1": {"isomer_shift_mm_per_s": -0.01, "quadrupole_coupling_mm_per_s": 0.35, "Vzz_1e21_V_per_m2": 4.53, "asymmetry": 0.75, "Vzz_axis": "along b"}, "Ru2": {"isomer_shift_mm_per_s": -0.09, "quadrupole_coupling_mm_per_s": -0.12, "Vzz_1e21_V_per_m2": -1.51, "asymmetry": 0.29, "Vzz_axis": "along c"}}, "mean_isomer_shift_mm_per_s": -0.05}, "ground_state": {"method": "r²SCAN", "program": "dft", "energy_above_hull_meV_per_atom": 26, "magnetic_order": "none"}, "notes_on_the_results": {"notes": ["At Ru2, a coarser mesh of k-points changes the quadrupole coupling by 0.01 mm/s.", "By Löwdin's projections, Ru1's d orbitals hold 7.50 electrons, and dxy + dx²−y² − (dxz + dyz)/2 − dz² is +0.07, with z along the axis of Vzz; Ru2's d orbitals hold 7.47 electrons, and dxy + dx²−y² − (dxz + dyz)/2 − dz² is +0.03, with z along the axis of Vzz. These counts move charge from anions to cations, so they compare only between sites with like neighbours, and to about 0.03 electron. A positive imbalance makes Vzz more positive, but uneven p orbitals, which aren't counted, often outweigh it."]}, "run_times": {"this_property": ["r²SCAN single point with electric field gradients, 2 runs (10 atoms): 23 s (1,120 k-points) and 26 s (2,250 k-points) on 16 vCPUs (AMD EPYC).", "r²SCAN single point (10 atoms, 540 k-points): 48 s on 4 vCPUs (AMD EPYC).", "Together these used 16 vCPU-minutes."]}}